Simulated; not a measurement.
{"title": "A matched pair for the selective deposition of Mo: Mo(CO)₆, with no inhibitor, on Mo(110) and on bare HfO₂", "precursor": "Mo(CO)₆ [hexacarbonylmolybdenum]", "co-reactant": "H₂ [hydrogen]", "series": ["Selective deposition: each precursor, with no inhibitor, on two surfaces. The first is bare Mo(110), and the second is bare amorphous HfO₂", "Selective deposition: Mo(CO)₆ [hexacarbonylmolybdenum], with no inhibitor, on two surfaces. The first is bare Mo(110), and the second is each member in turn"], "method": "Plane-wave PAW DFT, on periodic slabs. Learned potentials quenched any glass and proposed the poses and paths, and r²SCAN+rVV10 refined the lowest, so it gives the structures, bond lengths and charges. The other functionals' energies are single points on those structures, with hybrids only where the slab has a gap. A lower pose or path may exist, and only a few sorts of first reaction were searched.", "known_errors": "Such calculations failed our test of whether they predict a measured selectivity. A kinetic rule, which we fixed beforehand, turned their energies into a call of growth on one surface, on the other, or with no selectivity. It was right for 22 of 50 published cases (44%), where always saying “no selectivity” is right for 25. Of the 25 selective cases it got 6 and had 3 backwards, and it called 9 of the other 25 selective. Where all the functionals agreed it was right for 19 of 38. On 24 further cases it got 11, as does that same guess. This tests the slabs, the energies and that rule together, and says nothing of any one energy's accuracy. The simpler comparisons of rates that are given here weren't tested themselves, and neither they nor the methods' agreement should be read as a forecast of whether or where a film grows. Each surface is one small, ideal patch, which is taken to stay as it is. A rate is that of the most reactive site that was found, however scarce, so a face with few such sites can seem as reactive as one with many. Steps, grain boundaries, dirt, later reactions, the precursor's decomposition in the gas and the growth of nuclei are left out, so a ratio of first steps' rates isn't a film's selectivity. This method's transition states missed our check against measurements: r²SCAN+rVV10 put 18 of 19, mostly of small molecules on silicon and metals, lower against the gas than experiments do, and was off by 0.38 eV on average (76% of their mean size, or 3.7 decades in a rate at 250 °C), and rev-vdW-DF2 by 0.30 eV (59%). A second check judged r²SCAN+rVV10's mean errors by pass marks that we fixed beforehand. Its measurements are mostly of small molecules, and its desorptions mostly of weakly bound ones, near 200 K. The 55 free-energy barriers to desorption from metals were 22% off, mostly too high, which passes, but is no better than guessing one value for all (rev-vdW-DF2 was 30% off, mostly too low, and misses). Without Au and Ag r²SCAN+rVV10's error is 32%, which would miss. The 31 on bare oxides and graphite were 18% off, which passes (rev-vdW-DF2 was 29% off, and misses). The 20 prefactors of desorption were 1.5 decades off, mostly too high, which only just passes, but is no better than guessing one value for all. The 16 free-energy barriers to a first reaction on metals were 26% off, mostly too low, which misses (rev-vdW-DF2 was 26% off, mostly too low, and misses). The 14 free-energy barriers to a layer's decomposition on metals were 51% off, mostly too high, which misses, and is no better than guessing one value for all (rev-vdW-DF2 was 50% off, and misses). The worst was four times too high, in a perfect layer that left its fragments no free site, and 3 more layers gave no value. The 10 chances that a precursor reacts at a collision were 4.2 decades off, too high in 8, which misses, and is no better than guessing one value for all (rev-vdW-DF2 was 4.0 decades off, too high in 8, and misses). About half of those references are our estimates from the dose that saturates a face, whereas the calculation is for its best site. The 12 chances that H₂ or CH₄ reacts at a collision with a metal were 1.6 decades off, too high in 12, which passes (rev-vdW-DF2 was 1.0 decades off, too high in 10, and passes). The 43 full layers' densities were 27% off, which misses. On metals the outcome was right for 42 of 43 molecules that react on heating, and 18 of 27 that leave whole, which misses. Another 5 of its slowest cases hadn't ended. No rate was checked for a precursor of Mo, Ru or Hf, on a native oxide, or for any precursor on a layer.", "definitions": "Energies are electronic ones, in eV, with no zero-point term. A binding energy, a top and a reaction energy count from the surface and the molecule apart, and are negative where they lie lower. A reaction's top is its highest saddle, or what stands in for one, and its products may lie higher still. Its barrier is that top above the whole molecule's bound state, as it's given. No barrier was searched between that state and the gas or a path's start, so the desorption barrier is taken as the binding's size. A reaction's values are those of the site where its path was followed, and its product may lie lower at another. A table of the fastest reaction's rates takes each method's own fastest at each temperature. A star marks what is bound to the surface, and ·H a molecule or ligand that has taken up a hydrogen.", "rates": {"about": "Rates are by transition-state theory, from each named method's energies on r²SCAN+rVV10's structures, with a value for each temperature. The spread is the range of the methods' logarithms. rev-vdW-DF2 and optB88-vdW are close kin, so their agreement shows little. Gases are ideal, with their translation, rigid rotation, symmetry number and spin. Calculated vibrations are r²SCAN+rVV10's harmonic ones, of the whole molecule and of the surface's light atoms that it engages. A small imaginary one counts as real, and any under 50 cm⁻¹ is raised to that. Every site is taken to cover 0.2 nm², to match the calculated one, to ignore its neighbours and to trap each molecule that strikes it while it's empty. Desorption follows from that by detailed balance. “At once” marks a constant over kT/h, about 10¹³ s⁻¹, where this theory fails and no spread is given. A reaction's rate is how fast an unreacted site is converted for good, if that were its only reaction. A product can fall back until its by-product leaves, or until a further step uses it up, which is assumed to take a second. Only the time that a site spends unreacted is counted, so a rate can exceed that step's. An H atom that splits off an arriving molecule on a metal is assumed not to return. The rate includes the wait for a molecule, so it can't exceed the collisions, and methods that all reach that limit may still differ on the barrier. Tunnelling, other conformers and a weakly bound molecule's free gliding are left out, so the spread isn't the whole error. These are single steps on an ideal face, and not rates of growth.", "celsius": [150, 250, 350], "pressures_Pa": {"precursor": 10, "co-reactant": 100}}, "surfaces": {"Mo(110)": {"is": "bare Mo(110)", "work_function_eV": {"r²SCAN+rVV10": 4.74}}, "bare HfO₂": {"is": "bare amorphous HfO₂", "note": "This is one patch of 1.2 nm² of one glass, whose sites differ from each other and from other patches'.", "slab's_band_edges_from_the_vacuum_eV": {"r²SCAN+rVV10": {"highest_filled": -7.09, "lowest_empty": -2.8}, "HSE06-D3(BJ)": {"highest_filled": -7.79, "lowest_empty": -2.43}}}}, "precursor_on_the_clean_surfaces": {"Mo(110)": {"cell": "1.12 nm², 64 atoms before the gas, 3×3 k-points and 540 eV", "doubts": ["Some of these results are doubtful; see the notes after them."], "whole_molecule": {"held_by": "9 bonds between its C and the face's Mo, 4 bonds between its Mo and the face's Mo and 5 bonds between its O and the face's Mo", "shortest_distances_Å": {"its C to the face's Mo": 2.02, "its Mo to the face's Mo": 2.69, "its O to the face's Mo": 2.12}, "its_most_stretched_bond": "Mo–C, by 22%", "bader_charge_of_the_bound_molecule_e": -3.18, "binding_energy_eV": {"r²SCAN+rVV10": -5.35, "rev-vdW-DF2": -4.77, "optB88-vdW": -4.51, "spread": "0.84 eV (16%)"}, "vibrations": "calculated", "desorption": {"log10_prefactor_per_second_at_250_C": 20.0, "log10_rate_constant_per_second": {"r²SCAN+rVV10": [-44.3, -32.0, -23.7], "rev-vdW-DF2": [-37.4, -26.4, -19.0], "optB88-vdW": [-34.3, -23.9, -16.9], "spread": [10.0, 8.1, 6.8]}}}, "fastest_reaction_by_r²SCAN+rVV10_at_250_C": {"equation": "Mo(CO)₆ → Mo(CO)₅* + CO*", "doubts": ["Some of these results are doubtful; see the notes after them."], "sort": "scission of its Mo–CO bond", "lengths_at_its_top_Å": {"Mo–C, parting": 2.7}, "bader_charge_of_the_gas's_atoms_at_its_end_e": -3.06, "barrier_eV": {"r²SCAN+rVV10": 0.04, "rev-vdW-DF2": 0.15, "optB88-vdW": 0.19, "spread": "0.15 eV"}, "top_eV": {"r²SCAN+rVV10": -5.31, "rev-vdW-DF2": -4.62, "optB88-vdW": -4.32, "spread": "0.99 eV (19%)"}, "reaction_energy_eV": {"r²SCAN+rVV10": -5.92, "rev-vdW-DF2": -5.3, "optB88-vdW": -5.03, "spread": "0.89 eV (15%)"}, "vibrations": "calculated", "log10_prefactor_per_second_at_250_C": 12.5, "notes_on_the_results": {"doubts": ["One of its bonds parts where no saddle was located, so its saddle is that of another stage.", "Its reaction energy is that of a lower form of the product, to which no way was calculated."]}}, "log10_rate_of_the_fastest_reaction_per_site_per_second": {"r²SCAN+rVV10": [4.2, 4.1, 4.1], "rev-vdW-DF2": [4.2, 4.1, 4.1], "optB88-vdW": [4.2, 4.1, 4.1], "spread": [0.0, 0.0, 0.0]}, "notes_on_the_results": {"doubts": ["The bound molecule has a bond far longer than in the gas (Mo–C, by 22%), so it's only loosely called whole."]}}, "bare HfO₂": {"cell": "1.19 nm², 93 atoms before the gas, 1×1 k-points and 540 eV", "doubts": ["Some of these results are doubtful; see the notes after them."], "whole_molecule": {"held_by": "1 bond between its O and the face's Hf", "shortest_distances_Å": {"its O to the face's Hf": 2.35}, "bader_charge_of_the_bound_molecule_e": 0.0, "binding_energy_eV": {"r²SCAN+rVV10": -1.18, "rev-vdW-DF2": -0.84, "optB88-vdW": -1.09, "HSE06-D3(BJ)": -1.21, "ωB97M-V": -1.22, "spread": "0.38 eV (32%)"}, "vibrations": "calculated", "desorption": {"log10_prefactor_per_second_at_250_C": 17.6, "log10_rate_constant_per_second": {"r²SCAN+rVV10": [4.9, 7.3, 9.0], "rev-vdW-DF2": [8.8, 10.5, 11.7], "optB88-vdW": [6.0, 8.2, 9.7], "HSE06-D3(BJ)": [4.4, 7.0, 8.7], "ωB97M-V": [4.4, 7.0, 8.7], "spread": [4.4, 3.5, 3.0]}}}, "fastest_reaction_by_r²SCAN+rVV10_at_250_C": {"equation": "Mo(CO)₆ → Mo(CO)₅* + CO", "sort": "loss of its CO to the gas", "lengths_at_its_top_Å": {"Mo–C, parting": 2.58, "Mo–O, forming": 2.7}, "barrier_eV": {"r²SCAN+rVV10": 0.93, "rev-vdW-DF2": 0.95, "optB88-vdW": 0.91, "HSE06-D3(BJ)": 0.99, "ωB97M-V": 1.02, "spread": "0.11 eV (12%)"}, "top_eV": {"r²SCAN+rVV10": -0.24, "rev-vdW-DF2": 0.1, "optB88-vdW": -0.17, "HSE06-D3(BJ)": -0.23, "ωB97M-V": -0.19, "spread": "0.34 eV (142%)"}, "reaction_energy_with_the_by_product_in_the_gas_eV": {"r²SCAN+rVV10": -0.63, "rev-vdW-DF2": -0.28, "optB88-vdW": -0.53, "HSE06-D3(BJ)": -0.57, "ωB97M-V": -0.67, "spread": "0.39 eV (62%)"}, "desorption_barrier_of_the_by_product_eV": {"r²SCAN+rVV10": 0.26, "rev-vdW-DF2": 0.17, "optB88-vdW": 0.24, "HSE06-D3(BJ)": 0.3, "ωB97M-V": 0.35, "spread": "0.18 eV (69%)"}, "vibrations": "calculated", "log10_prefactor_per_second_at_250_C": 12.7}, "log10_rate_of_the_fastest_reaction_per_site_per_second": {"r²SCAN+rVV10": [1.1, 0.8, 0.5], "rev-vdW-DF2": [-2.9, -2.6, -2.3], "optB88-vdW": [0.3, 0.1, -0.1], "HSE06-D3(BJ)": [1.6, 0.6, 0.4], "ωB97M-V": [0.4, 0.3, 0.1], "spread": [4.5, 3.4, 2.8]}, "other_reactions": [{"equation": "Mo(CO)₆ → MoC₆O₆*, with new covalent bonds", "r²SCAN+rVV10": {"top_eV": -0.71, "reaction_energy_eV": -1.35}, "notes_on_the_results": {"doubts": ["At 250 °C its product mostly falls back."]}}], "notes_on_the_results": {"doubts": ["D3's coefficients for Mo switch near these structures, by a step of about 0.09 eV for each such atom, so HSE06-D3(BJ)'s values are less sure."]}}}, "co_reactant_on_the_clean_surface": {"Mo(110)": {"cell": "1.12 nm², 64 atoms before the gas, 3×3 k-points and 510 eV", "whole_molecule": {"held_by": "2 bonds between its H and the face's Mo", "shortest_distances_Å": {"its H to the face's Mo": 1.88}, "its_most_stretched_bond": "H–H, by 17%", "bader_charge_of_the_bound_molecule_e": -0.17, "binding_energy_eV": {"r²SCAN+rVV10": -0.5, "rev-vdW-DF2": -0.4, "optB88-vdW": -0.35, "spread": "0.15 eV (30%)"}, "vibrations": "calculated", "desorption": {"log10_prefactor_per_second_at_250_C": 14.5, "log10_rate_constant_per_second": {"r²SCAN+rVV10": [9.2, 10.2, 10.9], "rev-vdW-DF2": [10.3, 11.1, 11.7], "optB88-vdW": [10.9, 11.6, 12.1], "spread": [1.7, 1.4, 1.2]}}}, "fastest_reaction_by_r²SCAN+rVV10_at_250_C": {"equation": "H₂ → H* + H*", "sort": "scission of its H–H bond", "lengths_at_its_top_Å": {"H–H, parting": 1.06}, "bader_charge_of_the_gas's_atoms_at_its_end_e": -0.98, "barrier_eV": {"r²SCAN+rVV10": 0.05, "rev-vdW-DF2": 0.07, "optB88-vdW": 0.08, "spread": "0.03 eV"}, "top_eV": {"r²SCAN+rVV10": -0.45, "rev-vdW-DF2": -0.34, "optB88-vdW": -0.27, "spread": "0.18 eV (40%)"}, "reaction_energy_eV": {"r²SCAN+rVV10": -1.62, "rev-vdW-DF2": -1.41, "optB88-vdW": -1.33, "spread": "0.29 eV (18%)"}, "vibrations": "calculated"}, "log10_rate_of_the_fastest_reaction_per_site_per_second": {"r²SCAN+rVV10": [6.3, 6.2, 6.2], "rev-vdW-DF2": [6.3, 6.2, 6.1], "optB88-vdW": [6.2, 6.2, 6.1], "spread": [0.1, 0.0, 0.1]}}}, "comparison": {"about": "These are calculated steps on ideal slabs, and no forecast of whether or where a film grows, even where the methods agree. A rule that we built on such steps called 22 of 50 published cases of selective deposition rightly (44%), where always saying “no selectivity” gets 25. What follows comes from the same states as the rates above. The precursor's uptake is how often an empty site gains it for at least a second. Where the bound molecule stays that long, every collision is assumed to count, less any that a calculated saddle before that state turns back. Otherwise it's the collisions times the chance of its likeliest reaction that leaves its central atom there. It has a range where a product can fall back or carry that atom off, or where the whole molecule, if it ignored its neighbours, would fill most sites but leaves within a second, as the further step that uses that state up takes a second or no time. Where r²SCAN+rVV10 has a by-product leave within that second, its calculated exit is the further step, and gives no range.", "log10_of_the_precursor's_uptake_on_Mo(110)_over_that_on_bare HfO₂": {"r²SCAN+rVV10": ["0.0 to 3.0", "0.1 to 3.4", "0.3 to 3.6"], "rev-vdW-DF2": ["1.4 to 7.1", "2.1 to 6.7", "2.6 to 6.4"], "optB88-vdW": ["0.0 to 3.9", "0.4 to 4.1", "1.1 to 4.2"], "spread": [4.1, 3.3, 2.8]}, "at_250_C": "By r²SCAN+rVV10, on Mo(110) the precursor binds by 5.4 eV and stays, and is assumed to be taken up at every collision, which is an upper limit, as any barrier on its way in is left out. On Mo(110) its bound state already has a bond far longer than in the gas, and so is partly reacted. On bare HfO₂ the precursor is taken up by reacting (Mo(CO)₆ → Mo(CO)₅* + CO), at about 10^1 s⁻¹, or at about 10^4 s⁻¹ if the product of another path (Mo(CO)₆ → MoC₆O₆*, with new covalent bonds), which can fall back, is used up at once. Its calculated uptake is left undecided between the two by r²SCAN+rVV10 and optB88-vdW, but at least tenfold faster on Mo(110) by rev-vdW-DF2. It's over 1 s⁻¹ on both by r²SCAN+rVV10 and optB88-vdW."}, "run_times": {"about": "Measured hours of all the calculations that this pair draws on, most of which other records share. A card is a GPU.", "programs": ["dft", "dft", "PET-MAD-S 1.6.0", "simple-dftd3 1.7"], "r²SCAN+rVV10": {"core_hours": 306.65}, "rev-vdW-DF2": {"core_hours": 18.78}, "optB88-vdW": {"core_hours": 18.65}, "HSE06-D3(BJ)": {"core_hours": 42.14}, "ωB97M-V": {"core_hours": 178.39, "card_hours": 0.01}, "searches, and other runs": {"core_hours": 65.73, "card_hours": 0.07}}}